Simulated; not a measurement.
{"formula": "LaAlV2O8", "space_group": "P-3m1", "property": "Bader charges", "method": {"name": "r²SCAN, with Bader's analysis of the density", "program": "our DFT code", "known_error": "In our tests on over 100 crystals, our DFT code's and VASP's mean charges of an element differed by 0.01 e in the median, and by about 0.3 e at most, in perchlorates, where our DFT code's match a calculation with all the electrons."}, "notes": ["Sites are numbered by element in the order of the structure's list, and are given only where an element's atoms differ by 0.05 e or more.", "A Bader charge is not an oxidation state: in a salt it's usually smaller, and in an alloy it also counts how the atoms share the space.", "Our own script averages the atoms' charges, and gives any maximum of the density on a bond between two like atoms of a non-metal or metalloid to those atoms.", "The remaining notes are on the crystal's structure and ground state.", "In our tests on thirteen oxides of pentavalent V, the gap in r²SCAN was from 13% narrower than the measured one to 30% wider, and more often wider."], "structure": {"cell": {"a": 5.386, "c": 6.493}, "sites": [["La", "1a", 0, 0, 0], ["Al", "1b", 0, 0, 0.5], ["V", "2d", "1/3", "2/3", 0.2443], ["O", "2d", "1/3", "2/3", 0.9888], ["O", "6i", 0.1566, 0.8434, 0.3179]], "relaxed_in": "r²SCAN", "starting_structure": "a calculated one from the Alexandria database"}, "values": {"mean_charges_e": {"La": 2.26, "Al": 2.61, "V": 2.28, "O": -1.18}, "charges_of_unlike_sites_e": {"O1": -1.01, "O2": -1.23}, "mean_basin_volumes_Å3": {"La": 18.8, "Al": 3.1, "V": 7.5, "O": 15.5}}, "ground_state": {"method": "r²SCAN", "program": "our DFT code", "energy_above_hull_meV_per_atom": 39, "magnetic_order": "none"}, "run_times": {"this_property": ["Our DFT code, r²SCAN single point with Bader charges (12 atoms, 288 k-points): 12 s on 4 vCPUs (AMD EPYC)."]}}